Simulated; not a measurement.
{"material": "amorphous SiO₂/largely crystalline HfO₂ with an oxide layer of 75% Sc and 25% La", "family": "dipole layers between amorphous silica and largely crystalline hafnia", "design": {"dopant": "La", "codopant": "Sc", "share": 75}, "added_cations_1e14_per_cm2": {"La": 1.81, "Sc": 5.44}, "method": "Learned potentials made this structure. NEP89 quenched the two films, and PET-MAD relaxed them, and then, with every mass set to 25 u, melted the middle of the stack at 5000 K, held it at 3200 K for 4.5 ps, cooled it to 1400 K in 9 ps and then to 100 K, and relaxed it. r²SCAN at 500 eV (PAW, Γ point, dipole correction) then relaxed it for up to 12 steps, towards 0.12 eV/Å. Atoms tagged 0 stayed where the potentials put them, and those tagged 2 moved as one body. The undoped stacks' and crystalline oxides' values were calculated beforehand in the DFT code, with the same PAW files. A threshold shift is the vacuum step of a blank, which is the same stack with a layer of HfO₂, less this stack's.", "check_against_measurements": "This method missed its check: for six elements, differences between mean shifts were 0.32 V off, where 0.25 was allowed and predicting no change gives 0.44. That supports a large change's direction, and not its size. The other quantities are unchecked. Measured with Sc alone, in other stacks: −0.05 V for a whole film of its oxide, with fixed charge taken out (Adachi et al., ECS Transactions 11(4), 157, 2007).", "limits": "There is no silicon channel, gate metal or fixed charge, and the layer was put at the interface by hand. The potentials have no explicit long-range electrostatics. PET-MAD's energies favour large dipoles more than r²SCAN's do, so it probably exaggerates differences between layers. The slab's free faces can set its gap. The melt's height is fixed by an assumed volume for each oxide, which the added thickness mostly repeats.", "note": "This is one small glass. Its step scatters from glass to glass by 0.6 to 1.2 V, depending on the layer, so only the mean of many is a prediction. A state's shares are as the DFT code divides it among the atoms, and another division would give other shares.", "zero_of_the_shifts": "The blank only adds HfO₂ to HfO₂, which should shift nothing, yet its vacuum step lies 0.26 ± 0.05 V from that of the stack with no layer, for an unknown cause. So the zero of these shifts is unsure by about that much, and those from the blank were mostly more negative than the measured ones.", "threshold_shift_of_all_cells_V": {"mean": -0.344, "standard_error": 0.061, "cells": 128, "mean_from_the_stack_with_no_layer": -0.079}, "r2SCAN": {"vacuum_step_hafnia_less_silica_eV": -2.188, "slab_gap_eV": 3.886, "highest_filled_state_shares": {"Si": 0.02, "O": 0.94, "Hf": 0.01, "Sc": 0.0, "La": 0.03}, "lowest_empty_state_shares": {"Si": 0.0, "O": 0.39, "Hf": 0.58, "Sc": 0.02, "La": 0.0}, "threshold_shift_V": 0.336, "largest_force_left_eV_per_angstrom": 0.068, "dopants": {"La": {"effective_coordination_number": 5.18, "oxygen_bond_angstrom": 2.44, "share_of_its_oxygens_on_Si": 0.42, "share_of_its_oxygens_on_Hf": 0.67}, "Sc": {"effective_coordination_number": 5.16, "oxygen_bond_angstrom": 2.09, "share_of_its_oxygens_on_Si": 0.26, "share_of_its_oxygens_on_Hf": 0.74}}, "Si_O_Si_bridges": 42, "oxygens_on_one_Si": 12, "O_O_bonds": 0}, "structure_from_the_learned_potentials": {"cell_angstrom": [10.5, 10.5, 29.0], "elements": "Si Si Si O O O O O Si O O O O O O O O O Si O Si O O O Si O O O O O Si O Si O O Si Si O Si Si Si O O O Si O O O Si O O Si O Si Si O O O O O O O O Si O O O Si Si O Si Si Hf O O Hf Hf O Hf O O O O O O Hf O Hf O Hf Hf O O Hf Hf O O O O Hf O O Hf O O O O Hf Hf Hf O Hf O O O O O Hf O O O O O Hf O Hf Hf O Hf O O O Hf O Hf O O O O O Hf O O O O O Sc O O Sc O O O Sc Sc Sc O O Sc O La O La O", "tags": "10100011001001011011010010101011010110001111011001101101000110010101100012212221222112122222121212221112112111221111212111212122111122222121112111111111111111111111", "positions_angstrom": [[5.107, 9.538, 10.851], [5.356, 6.507, 6.054], [5.5, 1.65, 9.378], [4.18, 5.397, 5.893], [1.628, 4.806, 5.822], [1.114, 8.47, 7.988], [6.077, 4.291, 11.925], [7.374, 4.663, 14.202], [8.049, 5.33, 6.266], [6.78, 2.412, 8.719], [1.869, 9.922, 12.788], [6.089, 2.103, 6.202], [2.906, 4.525, 8.118], [4.75, 2.608, 10.418], [0.042, 10.028, 6.19], [0.296, 4.938, 12.217], [3.856, 5.661, 17.308], [6.75, 5.894, 5.461], [2.911, 5.594, 9.339], [8.862, 10.366, 12.364], [1.043, 8.726, 6.396], [5.442, 8.175, 9.985], [2.514, 9.02, 5.837], [9.442, 9.755, 8.522], [0.436, 1.8, 9.747], [4.476, 9.098, 7.74], [4.511, 7.735, 13.752], [7.927, 3.803, 6.775], [3.493, 9.68, 10.766], [8.487, 1.21, 6.971], [0.363, 4.738, 10.616], [1.609, 0.962, 10.487], [0.017, 8.71, 9.146], [3.646, 3.572, 12.57], [3.513, 2.834, 6.181], [1.958, 10.036, 11.176], [6.838, 3.558, 13.155], [0.571, 7.324, 5.736], [4.574, 1.642, 6.554], [4.758, 7.742, 8.574], [4.612, 3.927, 11.309], [9.5, 1.629, 10.528], [5.866, 0.278, 10.129], [10.401, 1.915, 13.04], [0.358, 5.767, 6.175], [0.879, 3.328, 10.025], [0.838, 9.056, 10.491], [5.62, 6.753, 7.637], [9.351, 6.058, 8.701], [1.508, 5.78, 10.109], [9.382, 4.991, 9.929], [4.083, 9.208, 6.16], [4.029, 5.137, 10.431], [0.505, 5.94, 13.493], [9.804, 0.37, 7.394], [9.588, 7.444, 9.478], [4.896, 7.964, 5.435], [0.142, 5.61, 7.796], [4.504, 1.344, 8.158], [5.659, 9.558, 12.374], [3.042, 2.177, 14.84], [0.369, 1.413, 8.098], [4.37, 0.25, 5.736], [4.062, 3.138, 14.078], [9.456, 5.36, 5.44], [10.142, 5.28, 14.718], [3.315, 7.041, 8.741], [5.832, 8.676, 13.745], [9.162, 1.454, 12.135], [8.207, 6.273, 7.587], [3.06, 4.377, 6.494], [7.349, 2.369, 7.183], [6.091, 8.757, 17.093], [9.824, 5.142, 23.509], [6.328, 7.949, 23.564], [8.088, 7.566, 19.464], [1.078, 9.1, 23.133], [9.826, 10.392, 23.51], [8.075, 3.85, 23.138], [5.016, 10.335, 17.799], [1.076, 7.63, 21.742], [1.074, 5.106, 21.551], [2.825, 5.143, 23.504], [0.031, 7.476, 13.088], [8.262, 4.996, 17.075], [2.826, 1.267, 22.034], [3.082, 3.896, 19.056], [8.078, 9.099, 23.137], [6.323, 2.7, 23.565], [6.325, 1.263, 22.04], [1.075, 3.85, 23.132], [8.073, 2.379, 21.751], [1.212, 5.64, 17.507], [2.827, 6.516, 22.034], [7.904, 0.318, 19.377], [4.584, 10.356, 21.552], [2.727, 6.367, 19.862], [2.827, 7.953, 23.56], [4.581, 5.107, 21.553], [4.576, 3.85, 23.135], [9.307, 9.177, 19.519], [10.033, 3.898, 18.897], [0.733, 9.848, 19.327], [8.077, 7.629, 21.748], [0.326, 0.258, 17.549], [9.413, 2.498, 16.112], [8.075, 5.103, 21.554], [0.957, 5.2, 19.414], [9.14, 8.882, 13.654], [9.621, 9.085, 16.697], [4.578, 7.631, 21.746], [9.824, 1.264, 22.037], [2.574, 9.04, 19.292], [6.476, 6.391, 19.904], [4.475, 2.46, 17.27], [6.645, 9.092, 19.54], [8.075, 10.354, 21.555], [7.734, 6.18, 15.496], [6.325, 5.14, 23.511], [6.118, 1.183, 19.964], [8.85, 10.358, 15.091], [1.244, 3.002, 16.839], [1.074, 10.356, 21.55], [4.592, 5.708, 19.207], [9.829, 7.952, 23.56], [4.536, 2.386, 19.212], [4.58, 9.1, 23.135], [1.074, 2.379, 21.743], [3.093, 3.761, 16.844], [0.558, 8.28, 17.915], [4.673, 7.787, 18.434], [9.884, 1.072, 19.88], [6.327, 6.514, 22.038], [4.576, 2.381, 21.745], [9.825, 6.515, 22.036], [6.326, 10.39, 23.513], [2.827, 10.393, 23.503], [5.672, 2.68, 14.01], [2.824, 2.702, 23.558], [9.821, 6.411, 19.895], [4.475, 9.65, 19.531], [3.158, 1.043, 19.872], [9.826, 2.702, 23.562], [5.955, 6.922, 15.971], [7.902, 7.685, 17.515], [0.522, 9.292, 15.091], [1.961, 8.346, 14.093], [9.112, 7.627, 15.398], [7.82, 10.191, 17.405], [4.033, 6.482, 15.223], [7.873, 2.403, 12.66], [4.014, 4.445, 15.067], [2.031, 6.266, 13.988], [2.463, 7.507, 17.781], [7.859, 4.099, 18.907], [10.243, 4.456, 16.469], [7.308, 7.925, 13.618], [8.004, 2.181, 18.347], [10.127, 2.084, 18.01], [2.916, 7.993, 15.94], [0.85, 1.23, 14.869], [5.836, 4.02, 19.159], [7.367, 1.429, 15.827], [5.97, 9.551, 15.164]]}, "structure_after_r2SCAN": {"cell_angstrom": [10.5, 10.5, 29.0], "elements": "Si Si Si O O O O O Si O O O O O O O O O Si O Si O O O Si O O O O O Si O Si O O Si Si O Si Si Si O O O Si O O O Si O O Si O Si Si O O O O O O O O Si O O O Si Si O Si Si Hf O O Hf Hf O Hf O O O O O O Hf O Hf O Hf Hf O O Hf Hf O O O O Hf O O Hf O O O O Hf Hf Hf O Hf O O O O O Hf O O O O O Hf O Hf Hf O Hf O O O Hf O Hf O O O O O Hf O O O O O Sc O O Sc O O O Sc Sc Sc O O Sc O La O La O", "tags": "10100011001001011011010010101011010110001111011001101101000110010101100012212221222112122222121212221112112111221111212111212122111122222121112111111111111111111111", "positions_angstrom": [[5.078, 9.539, 10.798], [5.356, 6.507, 6.054], [5.511, 1.63, 9.358], [4.18, 5.397, 5.893], [1.628, 4.806, 5.822], [1.114, 8.47, 7.988], [6.002, 4.207, 11.885], [7.262, 4.299, 14.164], [8.049, 5.33, 6.266], [6.78, 2.412, 8.719], [1.866, 9.845, 12.763], [6.089, 2.103, 6.202], [2.906, 4.525, 8.118], [4.704, 2.569, 10.359], [0.042, 10.028, 6.19], [0.251, 4.686, 12.137], [3.58, 5.334, 17.049], [6.75, 5.894, 5.461], [2.896, 5.599, 9.325], [8.8, 10.157, 12.141], [1.043, 8.726, 6.396], [5.442, 8.166, 9.98], [2.514, 9.02, 5.837], [9.442, 9.755, 8.522], [0.42, 1.772, 9.719], [4.476, 9.098, 7.74], [4.307, 7.564, 13.533], [7.927, 3.803, 6.775], [3.474, 9.71, 10.685], [8.487, 1.21, 6.971], [0.35, 4.67, 10.536], [1.57, 0.963, 10.522], [0.017, 8.71, 9.146], [3.507, 3.493, 12.404], [3.513, 2.834, 6.181], [1.954, 10.026, 11.154], [6.715, 3.305, 13.023], [0.571, 7.324, 5.736], [4.574, 1.642, 6.554], [4.758, 7.742, 8.574], [4.549, 3.892, 11.222], [9.454, 1.571, 10.422], [5.89, 0.265, 10.114], [10.224, 1.745, 12.945], [0.358, 5.767, 6.175], [0.872, 3.298, 9.903], [0.838, 9.038, 10.49], [5.62, 6.753, 7.637], [9.351, 6.058, 8.701], [1.497, 5.751, 10.117], [9.362, 4.97, 9.902], [4.083, 9.208, 6.16], [4.037, 5.154, 10.394], [0.388, 5.71, 13.381], [9.804, 0.37, 7.394], [9.593, 7.44, 9.477], [4.896, 7.964, 5.435], [0.142, 5.61, 7.796], [4.504, 1.344, 8.158], [5.551, 9.531, 12.34], [2.829, 2.063, 14.622], [0.369, 1.413, 8.098], [4.37, 0.25, 5.736], [3.922, 2.947, 13.863], [9.456, 5.36, 5.44], [9.998, 5.045, 14.572], [3.315, 7.041, 8.741], [5.645, 8.478, 13.579], [9.045, 1.263, 11.982], [8.207, 6.273, 7.587], [3.06, 4.377, 6.494], [7.349, 2.369, 7.183], [5.834, 8.437, 16.896], [9.55, 4.717, 23.223], [6.054, 7.524, 23.278], [7.85, 7.172, 19.167], [0.804, 8.675, 22.847], [9.552, 9.967, 23.224], [7.801, 3.425, 22.852], [4.699, 10.003, 17.581], [0.802, 7.206, 21.457], [0.8, 4.681, 21.265], [2.551, 4.718, 23.218], [-0.068, 7.231, 12.914], [8.032, 4.698, 16.941], [2.552, 0.842, 21.748], [2.863, 3.489, 18.742], [7.804, 8.674, 22.852], [6.049, 2.275, 23.279], [6.051, 0.838, 21.754], [0.802, 3.426, 22.846], [7.8, 1.954, 21.465], [0.951, 5.279, 17.262], [2.553, 6.092, 21.748], [7.646, -0.05, 19.102], [4.31, 9.931, 21.266], [2.471, 5.948, 19.6], [2.553, 7.528, 23.274], [4.307, 4.682, 21.267], [4.302, 3.425, 22.849], [9.047, 8.794, 19.217], [9.781, 3.501, 18.671], [0.482, 9.466, 19.052], [7.803, 7.204, 21.462], [0.097, -0.088, 17.29], [9.159, 2.177, 15.895], [7.801, 4.678, 21.268], [0.709, 4.794, 19.138], [8.948, 8.612, 13.399], [9.388, 8.766, 16.437], [4.305, 7.206, 21.46], [9.55, 0.839, 21.751], [2.295, 8.619, 19.079], [6.241, 5.979, 19.609], [4.285, 2.125, 16.938], [6.392, 8.699, 19.208], [7.801, 9.929, 21.269], [7.533, 5.913, 15.374], [6.051, 4.716, 23.226], [5.852, 0.776, 19.693], [8.624, 10.037, 14.845], [1.014, 2.65, 16.62], [0.8, 9.931, 21.264], [4.336, 5.297, 18.93], [9.555, 7.527, 23.275], [4.29, 1.952, 18.865], [4.306, 8.675, 22.849], [0.8, 1.954, 21.457], [2.874, 3.421, 16.537], [0.316, 7.922, 17.64], [4.41, 7.411, 18.204], [9.622, 0.682, 19.615], [6.053, 6.089, 21.752], [4.303, 1.956, 21.459], [9.551, 6.09, 21.75], [6.052, 9.965, 23.227], [2.553, 9.968, 23.217], [5.494, 2.386, 13.767], [2.55, 2.278, 23.272], [9.552, 6.009, 19.62], [4.187, 9.239, 19.279], [2.879, 0.648, 19.593], [9.552, 2.277, 23.276], [5.729, 6.651, 15.736], [7.675, 7.335, 17.222], [0.317, 9.003, 14.866], [1.825, 8.129, 13.912], [8.901, 7.333, 15.12], [7.563, 9.849, 17.15], [3.833, 6.228, 14.974], [7.704, 2.143, 12.476], [3.99, 4.205, 14.889], [1.913, 6.018, 13.879], [2.214, 7.126, 17.54], [7.604, 3.739, 18.717], [9.981, 4.09, 16.245], [7.096, 7.707, 13.383], [7.739, 1.822, 18.11], [9.874, 1.718, 17.756], [2.745, 7.742, 15.757], [0.692, 0.911, 14.684], [5.571, 3.602, 18.91], [7.105, 1.108, 15.572], [5.769, 9.306, 15.017]]}, "run_times": ["melt and quench of 2 cells with the learned potential PET-MAD, 64 runs (164 atoms): 1,986 to 5,424 s each on 4 vCPUs (AMD EPYC, Intel Xeon).", "r²SCAN relaxation, 128 runs (164 atoms): 110 to 802 s each on 16 vCPUs (AMD EPYC, Intel Xeon).", "HSE06 single point, 4 runs (164 atoms): 373 to 626 s each on 16 vCPUs (AMD EPYC, Intel Xeon)."]}